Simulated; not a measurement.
{"formula": "AcUN3", "space_group": "Pm-3m", "property": "phonon spectrum", "method": {"name": "harmonic phonons by finite displacements in r²SCAN", "program": "Our DFT code for the forces and phonopy 4.13 for the interpolation, with our own scripts for the force constants and sums", "known_error": "In our tests of r²SCAN, 11 of 136 crystals with a measured structure had an imaginary mode, and in 7 crystals whose lowest mode was at 20i to 73i cm⁻¹, VASP's lay within 9 cm⁻¹ of it."}, "notes": ["The force constants are from frozen waves at 10 distinct wavevectors, on a superlattice that is at least 17 Å across.", "The LO–TO splitting is from Born charges and ε∞ found by perturbation theory in our DFT code with r²SCAN.", "The optical frequencies at Γ are without the shift of the longitudinal modes.", "The zone's boundary is listed only where a wave doubles the cell.", "The dispersion's lines are in the reciprocal axes of the conventional cell, and run from Γ up to the wave that doubles the primitive cell. A point with * is interpolated, which is least sure for the lowest branches, and can make a real mode imaginary. At ζ = 0 the longitudinal modes have their shift for that direction.", "A negative frequency is an imaginary one.", "The vibrations are calculated without spin–orbit coupling, which can shift them with such heavy atoms.", "The remaining notes are on the crystal's structure and ground state.", "In our tests against measurement, r²SCAN bound U₂N₃ too strongly, by 0.12 to 0.15 eV per atom, though it had UN's formation energy right.", "The gap in r²SCAN is typically 20 to 30% too narrow, by our tests.", "With spin–orbit coupling a gap in r²SCAN is usually too narrow, so it needn't be nearer the real one than the gap without."], "caution": "Some of these results are doubtful; see the notes after them.", "structure": {"cell": {"a": 4.309}, "sites": [["Ac", "1a", 0, 0, 0], ["U", "1b", 0.5, 0.5, 0.5], ["N", "3c", 0, 0.5, 0.5]], "relaxed_in": "r²SCAN", "starting_structure": "a calculated one from the Open Quantum Materials Database"}, "values": {"has_imaginary_modes": true, "most_imaginary_frequency_cm-1": -209, "most_imaginary_at": "R", "highest_frequency_cm-1": 861, "optical_frequencies_at_gamma_cm-1": [-38, -38, -38, 179, 179, 179, 219, 219, 219, 537, 537, 537], "highest_longitudinal_frequency_at_gamma_cm-1": 755, "frequencies_at_zone_boundary_cm-1": {"R": [-209, -209, -209, 60, 60, 60, 117, 117, 217, 217, 217, 361, 361, 361, 861], "M": [-182, 51, 51, 52, 124, 162, 162, 214, 214, 240, 292, 292, 410, 558, 820], "X": [27, 27, 87, 87, 98, 162, 203, 203, 216, 216, 252, 369, 549, 549, 750]}, "dispersion_cm-1": {"(ζ, 0, 0)": {"ζ = 0": [-38, -38, 0, 0, 0, 89, 179, 179, 179, 219, 219, 277, 537, 537, 755], "ζ = 1/8*": [-29, -29, 29, 29, 48, 100, 183, 183, 194, 219, 219, 292, 539, 539, 754], "ζ = 1/4": [-5, -5, 59, 59, 78, 127, 192, 192, 219, 219, 223, 327, 543, 543, 753], "ζ = 3/8*": [23, 23, 79, 79, 94, 152, 200, 200, 217, 217, 244, 357, 547, 547, 751], "ζ = 1/2": [27, 27, 87, 87, 98, 162, 203, 203, 216, 216, 252, 369, 549, 549, 750]}, "(ζ, ζ, 0)": {"ζ = 0": [-38, -38, 0, 0, 0, 89, 179, 179, 179, 219, 219, 277, 537, 537, 755], "ζ = 1/8*": [-28, -20, 38, 43, 63, 101, 170, 187, 215, 219, 228, 307, 517, 540, 767], "ζ = 1/4": [-72, 31, 47, 75, 84, 138, 146, 201, 219, 258, 263, 361, 447, 548, 789], "ζ = 3/8*": [-151, 47, 48, 62, 113, 153, 160, 211, 216, 283, 286, 328, 398, 555, 811], "ζ = 1/2": [-182, 51, 51, 52, 124, 162, 162, 214, 214, 240, 292, 292, 410, 558, 820]}, "(ζ, ζ, ζ)": {"ζ = 0": [-38, -38, 0, 0, 0, 89, 179, 179, 179, 219, 219, 277, 537, 537, 755], "ζ = 1/8*": [-24, -24, 45, 45, 73, 104, 152, 199, 199, 242, 242, 318, 517, 517, 778], "ζ = 1/4": [-71, -71, -43, 50, 50, 69, 163, 195, 195, 306, 306, 367, 439, 439, 818], "ζ = 3/8*": [-175, -167, -167, 56, 56, 62, 204, 208, 208, 283, 283, 348, 348, 371, 850], "ζ = 1/2": [-209, -209, -209, 60, 60, 60, 117, 117, 217, 217, 217, 361, 361, 361, 861]}}, "density_of_states": {"bin_width_cm-1": 50, "percent_of_modes": [7, 18, 7, 8, 14, 7, 6, 7, 2, 2, 5, 0, 0, 0, 0, 3, 4, 0], "percent_imaginary": 10.0}, "mean_frequency_cm-1": null, "zero_point_energy_meV_per_atom": null, "vibrational_entropy_J_per_K_mol_atoms": null, "isochoric_heat_capacity_J_per_K_mol_atoms": null}, "ground_state": {"method": "r²SCAN", "program": "our DFT code", "energy_above_hull_meV_per_atom": 52, "magnetic_order": "none"}, "notes_on_the_results": {"notes": ["There are imaginary modes at 9 of the 10 wavevectors that were calculated. The lowest calculated mode is 209i cm⁻¹ at R. It has 100% of its kinetic energy on N. N moves furthest. So the crystal would distort at 0 K, unless zero-point motion prevents it. Heat can make such a structure stable, which harmonic phonons can't show.", "The sums over the modes don't count as values, since they need every mode to be real. With every imaginary mode, which is 10.0% of all, taken as a real one of the same size, the sums over the zone give a mean frequency of 246 cm⁻¹, a zero-point energy of 45.7 meV per atom, and at 298 K an entropy of 32.1 and a heat capacity of 21.4 J/(K·mol of atoms). The lowest gap in the spectrum runs from 558 to 750 cm⁻¹.", "The remaining notes are on the crystal's structure and ground state.", "The crystal lies 52 meV per atom above another structure of this formula, one built by analogy with a form of LaUN₃, in space group Pnma."]}, "run_times": {"this_property": ["Our DFT code, r²SCAN single point, 5 runs (5 atoms, 8×8×8 k-mesh): 11 to 90 s each on 4 vCPUs (Intel Xeon), summing to 5.9 min.", "Our DFT code, r²SCAN single point, 20 runs: from 29 s (10 atoms, 256 k-points) to 2.5 min (20 atoms, 128 k-points) on 16 vCPUs, summing to 25 min.", "Our DFT code, r²SCAN DFPT permittivity and Born charges with their ground state (5 atoms, 7×7×7 k-mesh, 8×8×8 k-mesh for the field's response in a reduced basis, 12×12×12 k-mesh for the sum of the electric susceptibility): 71 s on 4 vCPUs (Intel Xeon).", "phonopy, phonon spectrum and thermal properties from given force constants (5 atoms): 2 s on 4 vCPUs (AMD EPYC).", "phonopy, phonon density of states from given force constants (5 atoms): 2 s on 4 vCPUs (AMD EPYC).", "phonopy, phonon dispersion from given force constants (5 atoms): 1 s on 4 vCPUs (AMD EPYC).", "Together these used 7.1 vCPU-hours."]}}